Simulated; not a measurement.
{"material": "amorphous Si₃₅Al₃₄Na₃₁ oxide", "family": "silicate glasses and oxynitrides", "design": {"base": "Si", "second": "Na", "second_percent": 31, "third": "Al", "third_percent": 34, "fourth": null, "fourth_percent": 0, "nitrogen": 0}, "nominal_atomic_percent": {"Al": 14.38, "Na": 13.11, "O": 57.72, "Si": 14.8}, "method": "One cell of this glass, which learned potentials quenched from the melt and DFT then relaxed. One cell's values scatter about the glass's. Springs kept the hot anions from pairing. So fast a quench leaves more disorder than a real glass has, and the composition may really crystallise or unmix. VASP then calculated the cells in r²SCAN+rVV10 at one k-point, without spin. A cell counts as relaxed if no force is over 0.15 eV/Å. A learned potential proposes how the ions follow a strain or a field, and directions in which it slides are pinned. That can leave one cell's modulus a fifth too high. The moduli are Voigt's averages, an upper bound. Neighbours are counted within 1.32 times the cation's usual distance to its three nearest anions, and their means are over the cations. The mean bond length averages each kind of bond's median. The formation energy is from the elements' crystals and molecules, whose runs had their own cutoff and k-meshes, with no correction. The electrons' responses are plain r²SCAN's. The spectrum is of independent electrons on a finer mesh, with the empty bands raised by HSE06's shift. Tauc's line is fitted where α is 30,000 to 200,000 per cm, and no gap is given where it ends well below the cells' lowest transitions. The index is at 633 nm, from ε∞ in a finite field, with that spectrum's dispersion.", "check_against_measurements": {"summary": "Against measurements on dense films and bulk glasses of oxides and oxynitrides, this method's mean error, and its root-mean-square error in a change, were: density 1% low and 5% (45 cases); Young's modulus 18% low and 21% (29 cases); index 1% high and 3% (34 cases); dielectric constant κ 3% low and 37% (76 cases); Tauc gap 13% low and 23% (31 cases, and 1 with no value). Over amorphous materials of all sorts, they were 1% high and 2% for 50 bond lengths, and 1% high and 13% for 53 coordination numbers. No formation energy or thermal conductivity was compared.", "properties": {"density": {"bar": "met", "least_change_taken_as_resolved": "12%"}, "Young's modulus": {"bar": "missed, with an error in a change of 21% (23% among films), against a bar of 11% and 64% for predicting no change", "least_change_taken_as_resolved": "26%"}, "refractive index": {"bar": "missed, with an error in a change of 4.1% among films, against a bar of 3.5% and 19% for predicting no change", "least_change_taken_as_resolved": "7%"}, "dielectric constant κ": {"bar": "missed, with an error in a change of 37% (45% among films), against a bar of 15% and 90% for predicting no change", "least_change_taken_as_resolved": "45%"}, "Tauc gap": {"bar": "missed, with an error in a change of 23%, against a bar of 9% and 39% for predicting no change", "least_change_taken_as_resolved": "26%"}, "mean bond length": {"bar": "missed, with an error in a change of 2.7% among films, against a bar of 2% and 22% for predicting no change", "least_change_taken_as_resolved": "4%"}, "mean coordination number": {"bar": "missed, with an error in a change of 13% (15% among films), against a bar of 10% and 69% for predicting no change", "least_change_taken_as_resolved": "17%"}}}, "atoms_in_the_cell": {"Al": 14, "Na": 14, "O": 58, "Si": 15}, "density_g_per_cm3": 2.477, "youngs_modulus_gpa": 79.338, "mean_coordination": 4.395, "mean_bond_length_angstrom": 1.962, "formation_energy_ev_per_atom": -2.923, "bulk_modulus_gpa": 55.986, "shear_modulus_gpa": 31.388, "failures": [], "structure_from_the_learned_potential": {"cubic_cell_side_angstrom": 11.136, "positions_angstrom": {"Al": [[2.993, 0.406, 5.889], [0.262, 4.635, 0.024], [2.797, 2.995, 11.035], [7.177, 8.9, 1.968], [9.426, 10.488, 6.209], [2.823, 5.731, 4.318], [5.165, 7.422, 3.248], [0.469, 1.987, 1.469], [10.035, 6.202, 8.717], [3.215, 3.302, 2.473], [8.97, 3.54, 1.935], [2.876, 6.011, 1.217], [7.2, 6.125, 1.409], [5.084, 9.951, 8.886]], "Na": [[6.063, 0.74, 6.788], [7.804, 7.923, 10.081], [10.372, 10.078, 1.785], [5.944, 4.358, 4.428], [3.278, 3.383, 6.932], [0.611, 3.179, 4.632], [5.123, 5.006, 9.624], [5.869, 3.517, 1.066], [8.477, 1.922, 4.549], [8.18, 4.033, 9.903], [0.401, 3.054, 8.399], [0.794, 8.611, 5.629], [2.995, 9.805, 3.481], [2.172, 6.816, 9.194]], "O": [[2.234, 2.221, 1.463], [1.359, 3.555, 10.342], [2.844, 9.79, 6.006], [4.501, 8.312, 4.672], [7.37, 7.569, 6.172], [10.245, 4.975, 9.896], [3.511, 1.19, 7.389], [0.221, 6.357, 7.582], [0.139, 0.743, 0.286], [5.4, 8.449, 1.594], [0.276, 9.911, 9.749], [3.493, 5.227, 8.174], [6.094, 6.406, 0.001], [6.144, 6.005, 2.829], [8.374, 5.979, 8.136], [10.392, 9.491, 7.31], [5.898, 0.378, 9.074], [1.546, 1.027, 9.066], [4.74, 2.679, 3.003], [10.387, 5.091, 5.482], [8.813, 10.069, 9.363], [8.902, 6.826, 4.173], [8.02, 1.538, 9.713], [3.449, 6.626, 2.862], [3.709, 1.924, 10.024], [10.283, 1.029, 8.9], [1.583, 1.086, 5.157], [4.132, 5.416, 5.502], [0.029, 1.487, 3.067], [2.349, 4.22, 3.607], [8.86, 9.384, 5.008], [8.967, 4.108, 3.599], [6.862, 8.455, 3.656], [0.714, 10.104, 3.695], [3.764, 7.551, 7.09], [1.221, 5.871, 0.774], [5.246, 9.644, 7.126], [7.764, 5.042, 5.725], [6.092, 3.128, 9.908], [6.233, 0.508, 3.018], [5.559, 8.704, 10.031], [10.212, 0.553, 5.244], [8.269, 1.922, 2.055], [10.609, 3.468, 1.223], [7.925, 10.42, 1.558], [3.606, 4.295, 0.953], [7.94, 4.595, 1.043], [6.265, 1.138, 0.494], [4.219, 0.581, 4.648], [6.297, 2.193, 5.073], [8.089, 7.634, 1.259], [8.334, 0.341, 7.216], [3.594, 7.158, 0.058], [9.981, 7.775, 9.433], [1.512, 6.413, 5.269], [5.867, 5.857, 7.433], [3.464, 10.427, 9.282], [1.243, 4.042, 6.61]], "Si": [[5.109, 7.707, 0.088], [4.257, 5.999, 7.032], [7.222, 0.735, 1.748], [4.171, 8.851, 6.181], [10.191, 9.248, 8.894], [8.004, 8.079, 4.756], [7.364, 6.117, 6.903], [6.388, 1.585, 10.046], [0.315, 0.397, 9.866], [0.382, 0.419, 4.265], [5.362, 1.512, 3.987], [3.156, 0.828, 8.96], [9.022, 5.285, 4.679], [0.644, 5.466, 6.292], [8.752, 0.469, 8.772]]}}, "structure_relaxed_by_dft": {"cubic_cell_side_angstrom": 11.116, "positions_angstrom": {"Al": [[2.987, 0.399, 5.874], [0.26, 4.622, 0.027], [2.802, 2.975, 11.015], [7.168, 8.889, 1.957], [9.398, 10.48, 6.192], [2.823, 5.725, 4.308], [5.157, 7.409, 3.238], [0.475, 1.982, 1.462], [10.024, 6.19, 8.706], [3.216, 3.288, 2.471], [8.97, 3.53, 1.938], [2.872, 5.99, 1.214], [7.203, 6.109, 1.412], [5.079, 9.923, 8.865]], "Na": [[6.033, 0.74, 6.787], [7.797, 7.921, 10.072], [10.364, 10.029, 1.793], [5.928, 4.342, 4.424], [3.261, 3.366, 6.888], [0.595, 3.195, 4.604], [5.094, 5.013, 9.615], [5.871, 3.534, 1.069], [8.454, 1.93, 4.563], [8.155, 4.033, 9.889], [0.395, 3.061, 8.388], [0.787, 8.602, 5.606], [2.995, 9.79, 3.469], [2.174, 6.853, 9.152]], "O": [[2.241, 2.206, 1.463], [1.357, 3.533, 10.339], [2.832, 9.766, 5.995], [4.497, 8.28, 4.671], [7.344, 7.559, 6.156], [10.231, 4.956, 9.875], [3.524, 1.183, 7.368], [0.247, 6.358, 7.589], [0.144, 0.741, 0.281], [5.39, 8.425, 1.585], [0.287, 9.901, 9.708], [3.464, 5.198, 8.161], [6.096, 6.382, 0.002], [6.14, 5.992, 2.828], [8.366, 5.973, 8.12], [10.358, 9.471, 7.286], [5.882, 0.372, 9.065], [1.547, 1.034, 9.03], [4.741, 2.669, 2.999], [10.359, 5.127, 5.496], [8.793, 10.056, 9.349], [8.867, 6.818, 4.151], [7.994, 1.545, 9.704], [3.452, 6.615, 2.848], [3.713, 1.892, 10.018], [10.26, 1.039, 8.879], [1.585, 1.099, 5.148], [4.125, 5.4, 5.494], [0.031, 1.495, 3.06], [2.348, 4.214, 3.597], [8.838, 9.38, 4.986], [8.974, 4.095, 3.602], [6.837, 8.451, 3.642], [0.707, 10.085, 3.698], [3.752, 7.532, 7.093], [1.212, 5.845, 0.802], [5.242, 9.625, 7.107], [7.738, 5.031, 5.713], [6.061, 3.135, 9.9], [6.237, 0.5, 3.024], [5.557, 8.677, 10.007], [10.188, 0.567, 5.238], [8.262, 1.923, 2.058], [10.6, 3.459, 1.224], [7.922, 10.402, 1.543], [3.606, 4.282, 0.95], [7.942, 4.583, 1.043], [6.244, 1.141, 0.505], [4.212, 0.562, 4.635], [6.282, 2.191, 5.083], [8.082, 7.621, 1.255], [8.305, 0.35, 7.201], [3.59, 7.12, 0.039], [9.962, 7.762, 9.422], [1.521, 6.416, 5.26], [5.849, 5.843, 7.436], [3.451, 10.387, 9.248], [1.235, 4.033, 6.582]], "Si": [[5.103, 7.678, 0.083], [4.241, 5.976, 7.028], [7.216, 0.734, 1.747], [4.16, 8.827, 6.173], [10.171, 9.233, 8.877], [7.98, 8.073, 4.742], [7.342, 6.107, 6.895], [6.359, 1.588, 10.036], [0.318, 0.406, 9.837], [0.379, 0.43, 4.261], [5.358, 1.499, 3.987], [3.157, 0.816, 8.934], [9.003, 5.282, 4.676], [0.652, 5.472, 6.287], [8.725, 0.481, 8.758]]}}, "run_times": ["melt and quench on the learned potential PET-MAD-S 1.6 (with VASP's single points, to correct its pressure), 6 runs (101 to 102 atoms): 3,560 to 7,169 s each on 4 vCPUs (AMD EPYC, Intel Xeon).", "r²SCAN+rVV10 relaxation in VASP, 6 runs (101 to 102 atoms): 590 to 1,062 s each on 16 vCPUs (AMD EPYC).", "r²SCAN response to a field in VASP, 4 runs (101 to 102 atoms): 530 to 1,421 s each on 16 vCPUs (AMD EPYC, Intel Xeon).", "r²SCAN+rVV10 force constants in VASP, 4 runs (101 to 102 atoms): 790 to 1,203 s each on 16 vCPUs (AMD EPYC, Intel Xeon).", "r²SCAN+rVV10 elastic constants in VASP, 6 runs (101 to 102 atoms): 1,689 to 2,441 s each on 16 vCPUs (AMD EPYC).", "HSE06 levels in VASP, 4 runs (101 to 102 atoms): 140 to 214 s each on 16 vCPUs (AMD EPYC, Intel Xeon).", "r²SCAN optical spectrum in VASP, 4 runs (101 to 102 atoms): 404 to 661 s each on 16 vCPUs (AMD EPYC, Intel Xeon)."]}